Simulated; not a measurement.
{"formula": "BaSn2Sb2", "space_group": "R-3m", "property": "relaxed structure and formation energy", "method": {"name": "r²SCAN+rVV10", "program": "dft", "known_error": "On layered crystals in our tests, it missed measured formation enthalpies by 0.08 eV per atom and volumes by 1.9% on average. Its competing phases and elements may have used any of our builds. Put on one zero, their energies agreed within 0.13 meV per atom in nine of ten, but about one magnetic run in fifty ended in another state."}, "notes": ["A learned potential took the relaxation's first steps, and DFT finished it. No distortion of lower symmetry was looked for, except any that an order of spins or orbitals brings, so the crystal may be unstable against one.", "The values with spin–orbit coupling rest on a further run, with no atom moved. All the others leave it out.", "The hull is built from a list of measured and predicted phases of these elements, in the same method. Most of those were relaxed by a learned potential and then loosely by DFT, which in a few left the potential's cell as it was.", "The formation energy is relative to bcc Ba, grey Sn and rhombohedral Sb.", "Its two gaps alone don't show whether spin–orbit coupling has inverted the bands."], "caution": "Some of these results are doubtful; see the notes after them.", "values": {"formation_energy_eV_per_atom": -0.438, "energy_above_hull_meV_per_atom": 106, "cohesive_energy_eV_per_atom": 3.39, "band_gap_eV": 0.0, "states_at_fermi_level_per_eV_per_atom": 0.009, "unenhanced_sommerfeld_coefficient_mJ_per_K2_per_mol_of_atoms": 0.02, "density_g_per_cm3": 5.27, "volume_Å3_per_atom": 38.98, "magnetic_order": "none", "formation_energy_with_spin_orbit_eV_per_atom": -0.436, "band_gap_with_spin_orbit_eV": 0.1, "dimensions_of_bonding": 2, "is_polar": false, "nearest_neighbours_Å": {"Sn–Sb": 2.97, "Ba–Sb": 3.47}, "neighbours": {"Ba": "6 Sb at 3.47 Å [octahedron, angles 81 to 99°]", "Sn": "3 Sb at 2.97 Å and 1 Sn at 3.65 Å", "Sb": "3 Sn at 2.97 Å and 3 Ba at 3.47 Å"}, "lowest_mixture_of_other_formulas": [{"formula": "Ba2Sn3Sb6", "space_group": "Pnma", "share_of_atoms": 0.367, "formation_energy_eV_per_atom": -0.525, "structure_is_from": "the Materials Project"}, {"formula": "Ba2Sb3", "space_group": "P2_1/c", "share_of_atoms": 0.333, "formation_energy_eV_per_atom": -1.057, "structure_is_from": "the Materials Project"}, {"formula": "Sn", "share_of_atoms": 0.3}], "energy_above_that_mixture_meV_per_atom": 106}, "structure": {"cell": {"a": 4.494, "c": 33.429}, "sites": [["Ba", "3a", 0, 0, 0], ["Sn", "6c", 0, 0, 0.4454], ["Sb", "6c", 0, 0, 0.2646]], "relaxed_in": "r²SCAN+rVV10", "before_relaxation": {"source": "a calculated one from the Alexandria database", "space_group": "R-3m", "cell": {"a": 4.581, "c": 33.341}, "sites": [["Ba", "3a", 0, 0, 0], ["Sn", "6c", 0, 0, 0.4457], ["Sb", "6c", 0, 0, 0.2643]]}}, "notes_on_the_results": {"notes": ["The states at the Fermi level are averaged over about 0.1 eV. The mesh of k-points doesn't resolve so few, so they and the Sommerfeld coefficient are only rough.", "The strongest bonds, judged by their lengths, form layers, and the shortest contact between those is Sn–Sn at 3.65 Å.", "Another structure of this formula, one from Alexandria in space group R-3m too but 13% smaller in volume, lies 105 meV per atom below the crystal. That structure has a formation energy of −0.543 eV per atom and 34.0 Å³ per atom, and is listed with 5 atoms in its primitive cell. On its own mesh of k-points, that structure's gap is zero in r²SCAN+rVV10.", "No moments survive from a start with parallel spins.", "Any gap is under 0.05 eV, as the valence and conduction bands touch or nearly do. They are at most 0.01 eV apart.", "Its bands, in r²SCAN+rVV10, touch or overlap only slightly, and that functional can close a real gap."]}, "run_times": {"relaxation_and_ground_state": ["The learned potential PET-MAD, first guess at the structure, which DFT may not use (5 atoms): 12 s on 4 vCPUs (AMD EPYC).", "r²SCAN+rVV10 single point, 3 runs (5 atoms): from 5 s (100 k-points, light settings) to 8 s (100 k-points, spin-polarised, light settings) on 4 vCPUs (AMD EPYC), summing to 19 s.", "r²SCAN+rVV10 relaxation (5 atoms, 100 k-points, 7 steps): 11 s on 4 vCPUs (AMD EPYC).", "r²SCAN+rVV10 relaxation (5 atoms, 242 k-points, 5 steps): 9 s on 16 vCPUs (AMD EPYC).", "r²SCAN+rVV10 single point with band energies, 4 runs (5 atoms, 121 k-points): from 6 s (bands at 12 k-points) to 15 s (bands at 94 k-points) on 4 vCPUs (AMD EPYC), summing to 36 s.", "r²SCAN+rVV10 single point with band energies (5 atoms, 121 k-points, bands at 508 k-points): 12 s on 16 vCPUs (AMD EPYC).", "r²SCAN+rVV10 single point with density of states (5 atoms, 100 k-points, 800-point k-mesh for the density of states): 17 s on 4 vCPUs (AMD EPYC).", "r²SCAN+rVV10+SOC single point with density of states (5 atoms, 100 k-points, 800-point k-mesh for the density of states): 38 s on 16 vCPUs (AMD EPYC).", "r²SCAN+rVV10+SOC single point with band energies, 2 runs (5 atoms, 100 k-points): 5 s (bands at 10 k-points) and 12 s (with a search for the band edges over many further k-points) on 16 vCPUs (AMD EPYC).", "Together these used 27 vCPU-minutes."]}}